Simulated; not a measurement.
{"formula": "Fe7Ge4", "space_group": "P-6m2", "property": "magnetic ground state among collinear orders", "method": {"name": "r²SCAN", "program": "dft", "known_error": "On metals of V to Ni other than oxides and halides in our tests, it told rightly whether a magnet has a net moment or is an antiferromagnet in 82 of 96, made strong magnets' net moments 14% too large on average, and gave moments to 13 of 22 that have no magnetic order. Its competing phases and elements may have used any of our builds. Put on one zero, their energies agreed within 0.13 meV per atom in nine of ten, but about one magnetic run in fifty ended in another state."}, "notes": ["The moments are spins alone, and a site's is that within a sphere whose radius is about 0.4 of its atom's shortest bond.", "A label such as Fe1 counts that element's sites, in the structure's order.", "Moments that are too large can reverse the polarisation's sign, as they do in iron.", "r²SCAN puts the magnetic metals Cr, Fe and Co too low in energy beside many of their compounds, so one that has been made can seem unstable, most of all where that element is among its competing phases.", "In our tests r²SCAN made most magnetic metals' net moments too large, a few by over half. A weak moment can be several times too large, and even a large one may not be real."], "caution": "Some of these results are doubtful; see the notes after them.", "values": {"magnetic_order": "ferromagnetic", "kind_of_order_is_decided_in_this_method": true, "net_moment_μB_per_formula_unit": 16.26, "magnetisation_T": 1.31, "site_moments_μB": {"Fe1": 2.14, "Fe2": 2.62, "Fe3": 2.8, "Fe4": 2.14, "Ge1": -0.09, "Ge2": -0.13, "Ge3": -0.1}, "spin_polarisation_at_fermi_level_percent": -30, "list_of_orders": [{"order": "parallel spins", "energy_meV_per_magnetic_atom": 0}, {"order": "spins opposed in all of the Fe2–Fe3 pairs at 2.48 Å, none of the Fe3–Fe3 pairs at 2.56 Å, none of the Fe3–Fe4 pairs at 2.59 Å, none of the Fe1–Fe2 pairs at 2.66 Å and all of the Fe1–Fe4 pairs at 3.53 Å", "energy_meV_per_magnetic_atom": 29}, {"order": "spins opposed in none of the Fe2–Fe3 pairs at 2.48 Å, all of the Fe3–Fe3 pairs at 2.56 Å, none of the Fe3–Fe4 pairs at 2.59 Å, none of the Fe1–Fe2 pairs at 2.66 Å and none of the Fe1–Fe4 pairs at 3.53 Å", "energy_meV_per_magnetic_atom": 38}]}, "structure": {"cell": {"a": 4.08, "c": 10.004}, "sites": [["Fe", "1a", 0, 0, 0], ["Fe", "2h", "1/3", "2/3", 0.1243], ["Fe", "2h", "1/3", "2/3", 0.3719], ["Fe", "2i", "2/3", "1/3", 0.2634], ["Ge", "1e", "2/3", "1/3", 0], ["Ge", "1f", "2/3", "1/3", 0.5], ["Ge", "2g", 0, 0, 0.2519]], "relaxed_in": "r²SCAN", "starting_structure": "a calculated one from the Alexandria database"}, "ground_state": {"method": "r²SCAN", "program": "dft", "energy_above_hull_meV_per_atom": 108}, "notes_on_the_results": {"notes": ["By their coarse meshes of k-points, the list's energies can be several meV off.", "The polarisation is averaged over about 0.1 eV, and is negative since it favours the minority spin.", "Another structure of this formula, one from the Materials Project in space group P6_3/mmc, lies 15 meV per atom below the crystal.", "This is the lowest state found from 41 collinear starts. The list's distances and energies, per Fe, are from rougher runs with fewer k-points, on the structure relaxed from parallel spins. With the two compared states relaxed and with the full k-points, the best other state lies 9.0 meV per Fe higher. The list leaves out further states, from +55 up."]}}